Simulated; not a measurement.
{"formula": "HfZrTiNiPd3As4", "space_group": "Pm", "property": "relaxed structure and formation energy", "method": {"name": "r²SCAN", "program": "dft", "known_error": "On compounds other than oxides and halides in our tests, it missed measured formation enthalpies by 0.06 eV per atom and volumes by 1.6% on average. Its competing phases and elements may have used any of our builds. Put on one zero, their energies agreed within 0.13 meV per atom in nine of ten, but about one magnetic run in fifty ended in another state."}, "notes": ["A learned potential took the relaxation's first steps, and DFT finished it. No distortion of lower symmetry was looked for, except any that an order of spins or orbitals brings, so the crystal may be unstable against one.", "The values with spin–orbit coupling rest on a further run, with no atom moved. All the others leave it out.", "The hull is built from a list of measured and predicted phases of these elements, in the same method. Most of those were relaxed by a learned potential and then loosely by DFT, which in a few left the potential's cell as it was.", "In our tests the cohesive energies of 22 transition metals missed by 0.4 eV per atom on average, and a compound carries its elements' errors in proportion.", "The states at the Fermi level are averaged over about 0.1 eV.", "A label such as Pd1 counts that element's sites, in the structure's order.", "The formation energy is relative to hcp Hf, ω-Zr (lower in r²SCAN than its usual form), ω-Ti (lower in r²SCAN than its usual form), ferromagnetic fcc Ni, fcc Pd (ferromagnetic in r²SCAN, unlike the real metal; the moments lower that metal by about 10 meV per Pd atom) and black As (not its usual form).", "Our list of phases has no other structure of this formula, so none was compared."], "values": {"formation_energy_eV_per_atom": -0.83, "energy_above_hull_meV_per_atom": 19, "cohesive_energy_eV_per_atom": 4.94, "band_gap_eV": 0.0, "states_at_fermi_level_per_eV_per_atom": 0.1, "unenhanced_sommerfeld_coefficient_mJ_per_K2_per_mol_of_atoms": 0.23, "density_g_per_cm3": 8.81, "volume_Å3_per_atom": 17.05, "magnetic_order": "none", "formation_energy_with_spin_orbit_eV_per_atom": -0.828, "band_gap_with_spin_orbit_eV": 0.0, "states_at_fermi_level_with_spin_orbit_per_eV_per_atom": 0.1, "dimensions_of_bonding": 3, "is_polar": true, "nearest_neighbours_Å": {"Ni–As": 2.39, "Pd–As": 2.47, "Ti–As": 2.53, "Hf–As": 2.71, "Zr–As": 2.74}, "neighbours": {"Hf": "5 As (1 at 2.71, 2 at 2.78 and 2 at 2.79 Å), 4 Pd (1 at 2.92, 2 at 2.95 and 1 at 3.20 Å), 2 Ni at 2.94 Å, 2 Ti at 3.29 and 3.41 Å and 2 Zr at 3.47 Å", "Zr": "5 As (2 at 2.74, 1 at 2.85 and 2 at 2.90 Å), 5 Pd (1 at 2.89, 2 at 2.95 and 2 at 2.97 Å), 1 Ni at 3.09 Å and 2 Hf at 3.47 Å", "Ti": "5 As (1 at 2.53, 2 at 2.58 and 2 at 2.71 Å), 2 Ni at 2.92 Å, 4 Pd (2 at 2.99, 1 at 3.00 and 1 at 3.24 Å) and 2 Hf at 3.29 and 3.41 Å [1 more As at 3.64 Å]", "Ni": "4 As (2 at 2.39, 1 at 2.40 and 1 at 2.53 Å), 2 Pd at 2.89 Å, 2 Ti at 2.92 Å, 2 Hf at 2.94 Å and 1 Zr at 3.09 Å [NiAs₄ tetrahedron, angles 91 to 119°]", "Pd1": "4 As (1 at 2.47 and 3 at 2.50 Å), 2 Ni at 2.89 Å, 2 Zr at 2.97 Å, 1 Ti at 3.00 Å and 1 Hf at 3.20 Å", "Pd2": "4 As (1 at 2.54, 2 at 2.59 and 1 at 2.81 Å), 2 Pd at 2.78 Å, 1 Hf at 2.92 Å, 2 Zr at 2.95 Å and 1 Ti at 3.24 Å [PdAs₄ tetrahedron, uneven bonds, angles 95 to 118°]", "Pd3": "4 As (1 at 2.49, 2 at 2.53 and 1 at 2.74 Å), 2 Pd at 2.78 Å, 1 Zr at 2.89 Å, 2 Hf at 2.95 Å and 2 Ti at 2.99 Å [PdAs₄ tetrahedron, uneven bonds, angles 97 to 119°]", "As1": "4 Pd (1 at 2.47, 2 at 2.53 and 1 at 2.81 Å), 1 Ti at 2.53 Å and 2 Zr at 2.90 Å", "As2": "2 Ni at 2.39 Å, 2 Pd at 2.50 and 2.54 Å, 1 Hf at 2.71 Å and 2 Zr at 2.74 Å", "As3": "3 Pd (1 at 2.49 and 2 at 2.50 Å), 1 Ni at 2.53 Å, 2 Ti at 2.71 Å, 2 Hf at 2.78 Å and 1 Zr at 2.85 Å", "As4": "1 Ni at 2.40 Å, 2 Ti at 2.58 Å, 3 Pd (2 at 2.59 and 1 at 2.74 Å) and 2 Hf at 2.79 Å"}, "shortest_distances_of_other_pairs_Å": {"Hf–Hf": 3.82, "Zr–Zr": 3.82, "Ti–Ti": 3.82, "Ni–Ni": 3.82}, "lowest_mixture_of_other_formulas": [{"formula": "Zr3Pd4As4", "space_group": "Pm", "share_of_atoms": 0.333, "formation_energy_eV_per_atom": -0.934, "structure_is_from": "OQMD"}, {"formula": "Hf3Pd4As4", "space_group": "Pm", "share_of_atoms": 0.308, "formation_energy_eV_per_atom": -0.847, "structure_is_from": "OQMD"}, {"formula": "Ti3Ni4As4", "space_group": "Pm", "share_of_atoms": 0.25, "formation_energy_eV_per_atom": -0.76, "structure_is_from": "OQMD"}, {"formula": "HfPd5As", "space_group": "P4/mmm", "share_of_atoms": 0.048, "formation_energy_eV_per_atom": -0.684, "structure_is_from": "Alexandria"}, {"formula": "TiAs", "space_group": "P6_3/mmc", "share_of_atoms": 0.045, "formation_energy_eV_per_atom": -1.06, "structure_is_from": "the Materials Project"}, {"formula": "PdAs2", "space_group": "Pa-3", "share_of_atoms": 0.015, "formation_energy_eV_per_atom": -0.345, "structure_is_from": "the Materials Project"}], "energy_above_that_mixture_meV_per_atom": 19}, "structure": {"cell": {"a": 6.451, "b": 3.821, "c": 7.612, "beta": 91.79}, "sites": [["Hf", "1a", 0, 0, 0], ["Zr", "1b", 0.0793, 0.5, 0.3772], ["Ti", "1a", 0.5052, 0, 0.8795], ["Ni", "1b", 0.6925, 0.5, 0.1271], ["Pd", "1a", 0.3997, 0, 0.2604], ["Pd", "1a", 0.8976, 0, 0.624], ["Pd", "1b", 0.1775, 0.5, 0.7506], ["As", "1a", 0.3281, 0, 0.5777], ["As", "1a", 0.7864, 0, 0.301], ["As", "1b", 0.3059, 0.5, 0.0621], ["As", "1b", 0.7626, 0.5, 0.8187]], "relaxed_in": "r²SCAN", "before_relaxation": {"source": "a calculated one from the Open Quantum Materials Database", "space_group": "Pm", "cell": {"a": 6.466, "b": 3.847, "c": 7.668, "beta": 91.45}, "sites": [["Hf", "1a", 0, 0, 0], ["Zr", "1b", 0.0789, 0.5, 0.3752], ["Ti", "1a", 0.5063, 0, 0.8784], ["Ni", "1b", 0.6932, 0.5, 0.1284], ["Pd", "1a", 0.3998, 0, 0.2567], ["Pd", "1a", 0.8967, 0, 0.6254], ["Pd", "1b", 0.1811, 0.5, 0.7477], ["As", "1a", 0.3329, 0, 0.5754], ["As", "1a", 0.7861, 0, 0.3035], ["As", "1b", 0.3059, 0.5, 0.0594], ["As", "1b", 0.7643, 0.5, 0.8188]]}}, "notes_on_the_results": {"notes": ["Through its 5 As, Hf shares edges with 2 Hf, 2 Zr, 2 Ti, 2 Ni and 4 Pd, and corners with 4 Ti, 2 Ni and 6 Pd. Through its 5 As, Zr shares edges with 2 Hf, 2 Zr, 1 Ni and 5 Pd, and corners with 4 Ti, 3 Ni and 5 Pd. Through its 5 As, Ti shares edges with 2 Hf, 2 Ti, 2 Ni and 4 Pd, and corners with 4 Hf, 4 Zr and 8 Pd. Through its 4 As, Ni shares edges with 2 Hf, 1 Zr, 2 Ti and 2 Pd, and corners with 2 Hf, 3 Zr, 2 Ni (Ni–As–Ni 106°) and 6 Pd. Through its 4 As, Pd1 shares edges with 1 Hf, 2 Zr, 1 Ti and 2 Ni, and corners with 3 Hf, 2 Zr, 3 Ti and 8 Pd (Pd–As–Pd 100 to 130°). Through its 4 As, Pd2 shares edges with 1 Hf, 2 Zr, 1 Ti and 2 Pd, and corners with 3 Hf, 3 Ti, 4 Ni and 4 Pd (Pd–As–Pd 95 to 112°). Through its 4 As, Pd3 shares edges with 2 Hf, 1 Zr, 2 Ti and 2 Pd, and corners with 3 Zr, 2 Ti, 2 Ni and 6 Pd (Pd–As–Pd 98 to 130°).", "No lower state came from starting with parallel or opposed spins.", "It has no gap, as the valence and conduction bands overlap, by at least 0.33 eV.", "With spin–orbit coupling it has no gap, as the valence and conduction bands overlap by at least 0.29 eV. Without it there is none, as they overlap by at least 0.33 eV. The two overlaps come from different k-points, so a change in them needn't all be the coupling's."]}, "run_times": {"relaxation_and_ground_state": ["The learned potential PET-OMat, first guess at the structure, which DFT may not use (11 atoms): 6 s on 4 vCPUs (AMD EPYC).", "r²SCAN single point, 4 runs (11 atoms): from 38 s (192 k-points, light settings) to 42 s (54 k-points, spin-polarised) on 4 vCPUs (Intel Xeon), summing to 2.6 min.", "r²SCAN single point, 8 runs: from 21 s (11 atoms, 192 k-points, spin-polarised, light settings) to 63 s (22 atoms, 96 k-points, spin-polarised, light settings) on 16 vCPUs (Intel Xeon), summing to 5.8 min.", "r²SCAN relaxation (11 atoms, 200 k-points, 5 steps): 30 s on 16 vCPUs (Intel Xeon).", "r²SCAN single point with band energies, 3 runs (11 atoms, 240 k-points): from 15 s (bands at 25 k-points) to 87 s (bands at 1,108 k-points) on 16 vCPUs (Intel Xeon), summing to 2.7 min.", "r²SCAN single point with density of states (11 atoms, 96 k-points, 768-point k-mesh for the density of states): 45 s on 16 vCPUs (Intel Xeon).", "r²SCAN+SOC single point with density of states (11 atoms, 96 k-points, 768-point k-mesh for the density of states): 2.0 min on 16 vCPUs (Intel Xeon).", "r²SCAN+SOC single point with band energies (11 atoms, 96 k-points, bands at 15 k-points): 33 s on 16 vCPUs (Intel Xeon).", "Together these used 3.5 vCPU-hours."]}}